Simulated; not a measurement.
{"formula": "MgTa2O6", "space_group": "Pmn2_1", "property": "electric field gradients and quadrupole couplings", "method": {"name": "r²SCAN", "program": "dft", "known_error": "In our tests on 74 crystals, 83 quadrupole couplings of various elements lay typically 10% from the measured ones, and within 25% four times in five, though small ones can be far off."}, "notes": ["The gradients are for atoms at rest. Vzz is the tensor's principal value of largest size. A coupling is the size of eQVzz/h, for the isotope's tabulated quadrupole moment Q (Stone, IAEA, INDC(NDS)-0833, 2021). A site's number counts its element's sites in the structure's order.", "Spin–orbit coupling is left out, which can move the gradients at and beside Ta. In our tests it moved some heavy elements' by next to nothing, and Bi's in Bi₂Se₃ by over half.", "The remaining notes are on the crystal's structure and ground state.", "In a wide-gap oxide of Ti, V, Nb, Ta, Mo or W, the gap in r²SCAN is typically 0 to 15% below the measured edge of absorption, by our tests."], "caution": "Some of these results are doubtful; see the notes after them.", "values": {"sites": {"Mg": {"Vzz_1e21_V_per_m2": 0.82, "asymmetry": 0.46, "Vzz_axis": "along a", "isotope": "25Mg", "quadrupole_coupling_size_MHz": 3.94, "highest_NQR_line_MHz": 1.14}, "Ta": {"Vzz_1e21_V_per_m2": -8.53, "asymmetry": 0.68, "isotope": "181Ta", "quadrupole_coupling_size_MHz": 654, "highest_NQR_line_MHz": 133}, "O1": {"Vzz_1e21_V_per_m2": -3.05, "asymmetry": 0.38, "isotope": "17O", "quadrupole_coupling_size_MHz": 1.89, "highest_NQR_line_MHz": 0.552}, "O2": {"Vzz_1e21_V_per_m2": 1.94, "asymmetry": 0.99, "isotope": "17O", "quadrupole_coupling_size_MHz": 1.2, "highest_NQR_line_MHz": 0.318}, "O3": {"Vzz_1e21_V_per_m2": 2.25, "asymmetry": 0.9, "isotope": "17O", "quadrupole_coupling_size_MHz": 1.39, "highest_NQR_line_MHz": 0.374}, "O4": {"Vzz_1e21_V_per_m2": -2.3, "asymmetry": 0.97, "isotope": "17O", "quadrupole_coupling_size_MHz": 1.42, "highest_NQR_line_MHz": 0.378}}}, "structure": {"cell": {"a": 7.501, "b": 5.493, "c": 5.149}, "sites": [["Mg", "2a", 0, 0.1768, 0], ["Ta", "4b", 0.2475, 0.7387, 0.0233], ["O", "2a", 0, 0.2713, 0.3865], ["O", "2a", 0, 0.7882, 0.1299], ["O", "4b", 0.1827, 0.4356, 0.8545], ["O", "4b", 0.1919, 0.9777, 0.7609]], "relaxed_in": "r²SCAN", "starting_structure": "a calculated one from the Alexandria database"}, "ground_state": {"method": "r²SCAN", "program": "dft", "energy_above_hull_meV_per_atom": 77, "magnetic_order": "none"}, "notes_on_the_results": {"notes": ["Where the asymmetry is near 1, Vzz's sign and axis say little.", "The remaining notes are on the crystal's structure and ground state.", "The crystal lies 77 meV per atom above another structure of this formula, one built by analogy with a form of CdTa₂O₆, in space group Pbcn.", "Another structure of this formula, a measured one (COD 2002433) in space group P4_2/mnm, lies 71 meV per atom below the crystal."]}, "run_times": {"this_property": ["r²SCAN single point with electric field gradients (18 atoms, 200 k-points): 22 s on 4 vCPUs (AMD EPYC)."]}}